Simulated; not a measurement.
{"formula": "MnCo5Al6", "space_group": "Cmmm", "property": "magnetic ground state among collinear orders", "method": {"name": "r²SCAN", "program": "dft", "known_error": "On metals of V to Ni other than oxides and halides in our tests, it told rightly whether a magnet has a net moment or is an antiferromagnet in 82 of 96, made strong magnets' net moments 14% too large on average, and gave moments to 13 of 22 that have no magnetic order. Its competing phases and elements may have used one too. Put on one zero, their energies agreed within 0.13 meV per atom in nine of ten, but about one magnetic run in fifty ended in another state."}, "notes": ["The moments are spins alone, and a site's is that within a sphere whose radius is about 0.4 of its atom's shortest bond.", "A label such as Co1 counts that element's sites, in the structure's order.", "Moments that are too large can reverse the polarisation's sign, as they do in iron.", "r²SCAN puts the magnetic metals Cr, Fe and Co too low in energy beside many of their compounds, so one that has been made can seem unstable, most of all where that element is among its competing phases.", "In our tests r²SCAN made most magnetic metals' net moments too large, a few by over half. A weak moment can be several times too large, and even a large one may not be real."], "caution": "Some of these results are doubtful; see the notes after them.", "values": {"magnetic_order": "ferrimagnetic", "kind_of_order_is_decided_in_this_method": true, "net_moment_μB_per_formula_unit": 1.64, "magnetisation_T": 0.14, "site_moments_μB": {"Mn": 3.14, "Co1": 0.14, "Co2": -0.2, "Co3": -0.81}, "spin_polarisation_at_fermi_level_percent": -50, "list_of_orders": [{"order": "parallel spins on Mn with Co3 opposed", "energy_meV_per_magnetic_atom": -51}, {"order": "spins opposed in none of the Mn–Mn pairs at 4.04 Å, none at 5.77 Å and all at 6.41 Å", "energy_meV_per_magnetic_atom": -30}, {"order": "spins opposed in all of the Mn–Mn pairs at 4.04 Å, none at 5.77 Å and half at 6.41 Å", "energy_meV_per_magnetic_atom": -30}, {"order": "spins opposed in none of the Mn–Mn pairs at 4.04 Å, all at 5.77 Å and all at 6.41 Å", "energy_meV_per_magnetic_atom": -17.1}, {"order": "parallel spins", "energy_meV_per_magnetic_atom": 0}]}, "structure": {"cell": {"a": 4.011, "b": 12.053, "c": 5.843}, "sites": [["Mn", "2a", 0, 0, 0], ["Co", "2d", 0, 0, 0.5], ["Co", "4i", 0, 0.3372, 0], ["Co", "4j", 0, 0.334, 0.5], ["Al", "4l", 0, 0.5, 0.2656], ["Al", "8n", 0, 0.1712, 0.2563]], "relaxed_in": "r²SCAN", "starting_structure": "a calculated one from the Alexandria database"}, "ground_state": {"method": "r²SCAN", "program": "dft", "energy_above_hull_meV_per_atom": 32}, "notes_on_the_results": {"notes": ["By their coarse meshes of k-points, the list's energies can be several meV off.", "The polarisation is averaged over about 0.1 eV, and is negative since it favours the minority spin.", "Spins are parallel out to 4.01 Å, and opposed in all of the Co3–Mn pairs at 4.07 Å and in all at 4.97 Å. That leaves out the Co atoms with smaller moments.", "This is the lowest state found from 45 collinear starts. The list's distances and energies, per magnetic atom, are from rougher runs with fewer k-points, on the structure relaxed from parallel spins. With the two compared states relaxed and with the full k-points, the best other state whose large spins aren't parallel lies 10.6 meV per magnetic atom higher. The list leaves out further states, from −23 up. The atoms that count as magnetic here are all of the Mn and 2/5 of the Co."]}}